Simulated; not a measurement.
{"formula": "WMo2Cl12", "space_group": "P-31m", "property": "relaxed structure and formation energy", "method": {"name": "r²SCAN+U+rVV10 (U = 3 eV on W and 2.7 eV on Mo)", "program": "dft", "known_error": "On oxides and halides with a U in our tests, it missed measured formation enthalpies by 0.03 eV per atom and volumes by 2% on average. Its competing phases and elements may have used any of our builds. Put on one zero, their energies agreed within 0.13 meV per atom in nine of ten, but about one magnetic run in fifty ended in another state."}, "notes": ["The values with spin–orbit coupling rest on a further run, with no atom moved and the spins started along c. All the others leave it out.", "The hull is built from a list of measured and predicted phases of these elements, in the same method. Most of those were relaxed by a learned potential and then loosely by DFT, which in a few left the potential's cell as it was.", "The energies of the metals with a U, and of O₂, F₂ and Cl₂, each have a shift that is fitted to measured formation enthalpies.", "A label such as Cl1 counts that element's sites, in the structure's order.", "The formation energy is relative to W's fitted energy, Mo's fitted energy and Cl₂'s fitted energy.", "Our list of phases has no other structure of this formula, so none was compared.", "The formation energy isn't corrected for spin–orbit coupling.", "r²SCAN+U+rVV10 can choose the wrong magnetic order, or give one to a crystal that really has none."], "caution": "Some of these results are doubtful; see the notes after them.", "values": {"formation_energy_eV_per_atom": -1.117, "energy_above_hull_meV_per_atom": 0, "band_gap_eV": 1.65, "gap_is_direct": true, "least_direct_gap_eV": 1.65, "density_g_per_cm3": 3.56, "volume_Å3_per_atom": 24.91, "magnetic_order": "antiferromagnetic", "kind_of_order_is_decided_in_this_method": true, "net_moment_μB_per_formula_unit": 0.0, "band_gap_with_spin_orbit_eV": 1.57, "dimensions_of_bonding": 2, "is_polar": false, "nearest_neighbours_Å": {"W–Cl": 2.3, "Mo–Cl": 2.47}, "neighbours": {"W": "6 Cl at 2.30 Å [WCl₆ octahedron]", "Mo": "6 Cl at 2.47 Å [MoCl₆ octahedron]", "Cl1": "1 W at 2.30 Å", "Cl2": "2 Mo at 2.47 Å (92° apart)"}, "shortest_distances_of_other_pairs_Å": {"Mo–Mo": 3.55}, "lowest_mixture_of_other_formulas": [{"formula": "MoCl3", "space_group": "C2/m", "share_of_atoms": 0.533, "formation_energy_eV_per_atom": -1.308, "structure_is_from": "the Materials Project"}, {"formula": "WCl6", "space_group": "R-3", "share_of_atoms": 0.467, "formation_energy_eV_per_atom": -0.898, "structure_is_from": "the Materials Project"}], "energy_above_that_mixture_meV_per_atom": 0}, "structure": {"cell": {"a": 6.156, "c": 11.384}, "sites": [["W", "1a", 0, 0, 0], ["Mo", "2d", "1/3", "2/3", 0.5], ["Cl", "6k", 0.3048, 0, 0.1162], ["Cl", "6k", 0.343, 0, 0.6247]], "relaxed_in": "r²SCAN+U+rVV10 (U = 3 eV on W and 2.7 eV on Mo)", "before_relaxation": {"source": "a calculated one, made by putting other elements into a structure from the Materials Project or the Crystallography Open Database and relaxing it with the learned potential PET-OMat", "space_group": "P-31m", "cell": {"a": 6.377, "c": 12.598}, "sites": [["W", "1a", 0, 0, 0], ["Mo", "2d", "1/3", "2/3", 0.5], ["Cl", "6k", 0.2952, 0, 0.1058], ["Cl", "6k", 0.3605, 0, 0.6095]]}}, "notes_on_the_results": {"notes": ["DFT reaches this structure both by itself and after a learned potential has taken the relaxation's first steps. No distortion of lower symmetry was looked for, except any that an order of spins or orbitals brings, so the crystal may be unstable against one.", "Through its 6 Cl, W shares no corner. Through its 6 Cl, Mo shares edges with 3 Mo.", "The strongest bonds, judged by their lengths, form layers and separate WCl₆ groups, and the shortest contact between those is Cl–Cl at 3.57 Å.", "Occupations of the d shells' natural orbitals, out of 1 for each spin, with U = 2.7 eV on Mo and 3 eV on W: W, 0.48 × 2, 0.37, 0.36 × 2 in both spins; Mo, majority 0.98 × 3, 0.35 × 2 and minority 0.29 × 2, 0.10 × 3.", "The band gap is direct, at M.", "A U works against bonds between atoms of Mo or W, and favours moments in their place. In our tests the U stretched the Mo–Mo pairs of four halides 0.6 to 0.7 Å beyond their measured lengths, which r²SCAN alone missed by 0.2 to 0.3. It stretched two other crystals' by 0.2, and left several as they were. In this crystal, atoms of Mo or W have moments, and their polyhedra share edges or faces. Not all such neighbours really bond. But if these do, their moments, their couplings and the gap may be false, and a form with shorter bonds may be more stable.", "The gap in r²SCAN+U+rVV10 may be too narrow, but a U on Mo or W can also open a gap in a crystal that is really a metal."]}, "run_times": {"relaxation_and_ground_state": ["The learned potential PET-MAD, first guess at the structure, which DFT may not use (15 atoms): 10 s on 4 vCPUs (Intel Xeon).", "r²SCAN+U+rVV10 single point, 4 runs (15 atoms, 32 k-points, spin-polarised): from 10 s (light settings) to 25 s on 4 vCPUs (Intel Xeon), summing to 72 s.", "r²SCAN+U+rVV10 single point, 13 runs (spin-polarised, light settings): from 7 s (15 atoms, 96 k-points) to 38 s (30 atoms, 16 k-points) on 16 vCPUs (Intel Xeon), summing to 4.0 min.", "r²SCAN+U+rVV10 relaxation, 7 runs (15 atoms, spin-polarised): from 8 s (32 k-points, 2 steps) to 27 s (144 k-points, 2 steps) on 16 vCPUs, summing to 2.0 min.", "r²SCAN+U+rVV10 single point (15 atoms, 32 k-points, light settings): 13 s on 4 vCPUs (Intel Xeon).", "r²SCAN+U+rVV10 single point with band energies, 4 runs (15 atoms, spin-polarised): from 11 s (32 k-points, bands at 7 k-points) to 42 s (144 k-points, bands at 38 k-points) on 16 vCPUs (Intel Xeon), summing to 91 s.", "r²SCAN+U+rVV10+SOC single point with band energies (15 atoms, 32 k-points, bands at 7 k-points): 36 s on 16 vCPUs (Intel Xeon).", "Together these used 2.3 vCPU-hours."]}}